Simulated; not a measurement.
{"formula": "MgRuSi", "space_group": "Fmmm", "property": "Mössbauer parameters", "of": {"nucleus": "99Ru"}, "method": {"name": "r²SCAN", "program": "dft", "known_error": "In our tests its isomer shifts missed 11 measured ones by 0.06 mm/s on average, of a range of 1.9."}, "notes": ["The parameters are for atoms at rest. Velocities are for the γ ray of 89.4 keV. The coupling is eQVzz, for the excited level's tabulated quadrupole moment Q of +231 mb (Stone, IAEA, INDC(NDS)-0833, 2021).", "The isomer shift is against Ru metal, from the density at the nucleus by a straight line that is fitted to the measured shifts of 11 sites. Four of those are complex ions, which we calculated in salts of our own choice. We haven't compared this nucleus's calculated couplings with measured ones."], "caution": "The crystal's structure or ground state is in some doubt; see the notes after the results.", "structure": {"cell": {"a": 5.926, "b": 7.312, "c": 9.264}, "sites": [["Mg", "8f", 0.25, 0.25, 0.25], ["Ru", "8h", 0, 0.2121, 0], ["Si", "8g", 0.3018, 0, 0]], "relaxed_in": "r²SCAN", "starting_structure": "a calculated one from the Alexandria database"}, "values": {"sites": {"Ru": {"isomer_shift_mm_per_s": -0.43, "quadrupole_coupling_mm_per_s": 0.33, "Vzz_1e21_V_per_m2": 4.27, "asymmetry": 0.07, "Vzz_axis": "along c"}}}, "ground_state": {"method": "r²SCAN", "program": "dft", "energy_above_hull_meV_per_atom": 51, "magnetic_order": "none"}, "notes_on_the_results": {"notes": ["By Löwdin's projections, Ru's d orbitals hold 7.85 electrons, and dxy + dx²−y² − (dxz + dyz)/2 − dz² is −0.42, with z along the axis of Vzz. These counts move charge from anions to cations, so they compare only between sites with like neighbours, and to about 0.03 electron. A positive imbalance makes Vzz more positive, but uneven p orbitals, which aren't counted, often outweigh it.", "The remaining notes are on the crystal's structure and ground state.", "The crystal lies 51 meV per atom above another structure of this formula, one from OQMD in space group Pnma."]}, "run_times": {"this_property": ["r²SCAN single point with electric field gradients (6 atoms, 3,920 k-points): 16 s on 16 vCPUs (Intel Xeon).", "r²SCAN single point with electric field gradients (6 atoms, 1,960 k-points): 31 s on 4 vCPUs (Intel Xeon).", "r²SCAN single point (6 atoms, 972 k-points): 28 s on 4 vCPUs (Intel Xeon).", "Together these used 8.2 vCPU-minutes."]}}